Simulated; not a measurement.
{"formula": "H2O", "space_group": "C222_1", "property": "effective masses", "method": {"name": "r²SCAN+rVV10 without spin–orbit coupling or phonons, as the bare bands' conductivity masses, averaged over each edge's carriers at 300 K", "program": "The DFT code and BoltzTraP2 26.3.1", "known_error": "We have no test on bands as narrow as its holes', whose masses depend strongly on the functional, and whose real carriers often hop as small polarons, while in our tests the electrons' masses of 12 semiconductors were 8% off HSE06's."}, "notes": ["A carrier's mass is the harmonic mean over directions.", "The distance to the next band is the least at one k-point, among the states within 0.1 eV of the edge.", "Coordinates of k are in the reciprocal axes of the conventional cell.", "The remaining notes are on the crystal's structure and ground state.", "The gap in r²SCAN+rVV10 is typically 20 to 30% too narrow, by our tests."], "caution": "The crystal's structure or ground state is in some doubt; see the notes after the results.", "structure": {"cell": {"a": 4.397, "b": 7.119, "c": 6.541}, "sites": [["H", "4a", -0.0162, 0, 0], ["H", "4b", 0, 0.1587, 0.25], ["H", "8c", 0.1957, 0.2246, 0.4793], ["O", "8c", -0.0101, 0.1581, 0.0658]], "relaxed_in": "r²SCAN+rVV10", "starting_structure": "a calculated one from the Materials Project"}, "values": {"electron_mass_mₑ": 0.56, "electron_masses_by_direction_mₑ": {"along a": 0.56, "along b": 0.56, "along c": 0.57}, "electron_density_of_states_mass_mₑ": 0.56, "effective_density_of_conduction_states_at_300_K_per_cm3": 1e+19, "conduction_bottom_at": "Γ", "distance_to_the_next_conduction_band_eV": 2.88, "hole_mass_mₑ": 4.5, "hole_masses_by_direction_mₑ": {"along c": 2.5, "along b": 5.9, "along a": 10}, "hole_density_of_states_mass_mₑ": 4.9, "effective_density_of_valence_states_at_300_K_per_cm3": 2.8e+20, "valence_top_at": "zone-boundary point k = (0, 1, 0)", "distance_to_the_next_valence_band_eV": 0.25}, "ground_state": {"method": "r²SCAN+rVV10", "program": "dft", "energy_above_hull_meV_per_atom": 57, "magnetic_order": "none"}, "notes_on_the_results": {"notes": ["The remaining notes are on the crystal's structure and ground state.", "The crystal's relaxation moved far from the starting structure.", "The crystal lies 57 meV per atom above another structure of this formula, one from the Materials Project in space group R-3, made of separate H₂O molecules."]}, "run_times": {"this_property": ["r²SCAN+rVV10 single point with band energies, 2 runs (12 atoms, 96 k-points): 8 s (bands at 91 k-points) and 9 s (bands at 98 k-points) on 4 vCPUs (AMD EPYC).", "r²SCAN+rVV10 single point with band energies, 3 runs (12 atoms, 96 k-points): from 6 s (bands at 320 k-points) to 8 s (bands at 290 k-points) on 16 vCPUs (AMD EPYC), summing to 20 s.", "BoltzTraP2, band interpolation and Boltzmann transport (12 atoms, 3 bands, 439 irreducible k-points): 5 s on 4 vCPUs (AMD EPYC).", "Together these used 6.8 vCPU-minutes."]}}